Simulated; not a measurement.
{"material": "amorphous Al₆₃Y₃₇ oxide", "nominal_atomic_percent": {"Al": 25.2, "O": 60.0, "Y": 14.8}, "how_its_cells_were_made": "The learned potential PET-MAD-S 1.6 cooled 6 melts of about 100 atoms (starting temperature 3500 to 4100 K) at 77 to 91 K/ps, with its pressure corrected to DFT's, to 45% of their starting temperature, and then to 300 K in a few ps. VASP, in r²SCAN+rVV10 without spin, then relaxed each glass's atoms and volume at 0 K. Springs kept the hot anions from pairing. So fast a quench leaves more disorder than a real glass has, and the composition may really crystallise or unmix.", "cell": "Number 5 of 6. One cell's values scatter about the glass's.", "atoms_in_the_cell": {"Al": 25, "O": 60, "Y": 15}, "structure": {"method": "A learned potential's quench, last relaxed in r²SCAN+rVV10 by our DFT code.", "cubic_cell_side_angstrom": 10.613, "positions_angstrom": {"Al": [[0.58, 2.32, 4.72], [2.09, 7.68, 6.97], [7.32, 1.6, 8.07], [4.62, 3.02, 7.23], [5.74, 6.89, 2.97], [5.65, 10.04, 3.83], [7.63, 1.13, 0.45], [0.21, 1.18, 10.48], [1.4, 6.75, 1.97], [7.66, 5.11, 4.72], [8.61, 0.17, 3.09], [5.16, 10.24, 9.78], [8.12, 9.85, 5.87], [3.1, 8.04, 4.4], [7.02, 8.79, 1.36], [10.01, 2.81, 7.95], [4.44, 5.5, 5.08], [5.0, 2.91, 0.13], [2.88, 1.49, 9.37], [3.74, 8.98, 1.7], [1.91, 3.19, 1.4], [3.86, 5.04, 2.38], [8.69, 2.27, 5.03], [8.44, 6.04, 1.91], [10.05, 8.91, 0.93]], "O": [[2.16, 9.01, 5.77], [4.4, 4.15, 3.88], [4.8, 9.14, 5.12], [2.1, 5.08, 2.18], [0.42, 3.77, 0.61], [0.48, 7.51, 0.6], [1.02, 6.36, 6.42], [1.43, 2.33, 2.92], [3.12, 2.81, 8.22], [7.34, 3.46, 5.24], [3.67, 9.82, 0.16], [4.4, 4.65, 6.63], [7.89, 0.86, 6.55], [0.04, 1.39, 8.75], [7.69, 4.77, 2.95], [9.91, 3.48, 4.14], [5.3, 9.76, 8.05], [7.56, 8.49, 6.85], [1.72, 0.92, 5.31], [9.32, 1.54, 0.73], [0.37, 10.05, 0.0], [3.48, 6.87, 5.84], [1.75, 3.7, 5.28], [3.41, 7.88, 8.18], [3.8, 3.33, 1.45], [8.5, 8.42, 0.36], [7.37, 7.35, 2.38], [2.95, 7.5, 1.1], [7.4, 9.97, 4.25], [10.11, 2.24, 6.3], [0.71, 8.47, 7.97], [9.06, 5.95, 5.27], [7.41, 10.49, 1.69], [4.02, 6.65, 3.54], [8.44, 2.88, 8.63], [8.03, 1.88, 3.26], [6.07, 6.66, 8.68], [5.4, 8.78, 2.5], [8.47, 5.07, 0.42], [4.42, 1.8, 6.0], [9.81, 9.53, 2.53], [2.18, 5.85, 9.4], [6.15, 6.17, 4.77], [0.18, 4.29, 8.21], [6.08, 2.78, 8.07], [8.84, 6.49, 8.69], [1.88, 1.78, 0.16], [9.91, 0.87, 4.25], [5.14, 4.41, 9.89], [5.08, 1.03, 3.42], [2.9, 9.46, 3.17], [9.83, 9.35, 5.81], [7.15, 0.45, 9.5], [6.59, 2.53, 0.87], [10.16, 5.89, 2.38], [2.43, 0.08, 8.39], [1.42, 7.41, 3.65], [5.24, 5.82, 1.59], [4.57, 1.38, 9.96], [5.95, 8.78, 10.55]], "Y": [[3.78, 10.5, 6.63], [9.65, 7.29, 6.84], [9.41, 3.41, 1.99], [5.33, 7.72, 6.91], [7.21, 4.7, 9.16], [6.22, 2.92, 3.11], [0.54, 0.03, 7.12], [7.5, 8.3, 9.07], [2.15, 4.66, 7.44], [0.79, 9.77, 4.03], [0.46, 5.39, 4.44], [4.27, 6.36, 10.05], [1.98, 8.7, 9.79], [10.58, 5.54, 9.99], [3.28, 2.17, 4.17]]}}, "density": {"method": "The volume that VASP's r²SCAN+rVV10 gave after the learned potential's quench.", "known_error": "It was 4% from the measured density (root mean square) in 45 oxide glasses and dense films.", "g_per_cm3": 4.12}, "thermal_conductivity": {"method": "Calculated by the harmonic theory of Allen and Feldman, in r²SCAN+rVV10 without spin, by our plane-wave PAW DFT code. That relaxed the cell's atoms again at its volume, to 0.003 eV/Å, and found its force constants by perturbation theory, at 500 eV and Γ. They were interpolated to 4×4×4 wavevectors, with the long-ranged forces of the Born charges. A mode's diffusivity sums its couplings to the others by the heat flux, and we gave that sum's delta function a Gaussian's standard deviation of 1.3 meV, which is four spacings of the lower half of the modes. The modes have Bose–Einstein statistics, and the structure is frozen at every temperature. Anharmonicity, the long free paths of sound waves, any electrons' heat and a film's interfaces are left out.", "known_error": "It usually reads low, and it failed its check on films. For about 55 bulk oxide glasses at room temperature, it gave a median 0.8 of the measured value, and 0.65 to 1.1 for eight in ten. About a quarter of those were measured as diffusivities, which we multiplied by our own heat capacities. For 19 oxide and nitride films the median was 0.8 too, but that range was 0.5 to 1.6, and it predicted the changes between one laboratory's films no better than assuming none. In–Zn and In–Ga–Zn oxides read 0.45 to 0.75, and no oxide of Hf or Zr could be checked. Other temperatures are nearly unchecked, and the cold values can be much lower still, as Si₃N₄'s was at 100 K.", "at_300_k_w_per_m_k": 1.09, "along_x_y_and_z_at_300_k_w_per_m_k": [1.19, 1.0, 1.08], "by_temperature_w_per_m_k": {"100 K": 0.471, "150 K": 0.702, "200 K": 0.874, "250 K": 0.998, "300 K": 1.09, "400 K": 1.2, "500 K": 1.27, "600 K": 1.3}}, "dielectric_response": {"method": "Perturbation theory in r²SCAN+rVV10 by our DFT code, on a shifted 2×2×2 mesh, with the ions' part from the harmonic modes at Γ. One soft mode can dominate that part in a cell.", "known_error": "These weren't themselves checked against measurements. In 356 oxide cells both constants were a median 2% above those of a method in VASP, whose static constant erred by about 25% against measured oxides. That one was 1.6 to 1.8 times too high for five of nine films with much La or Zr, and only 0.4 to 0.6 of the four highest measured constants, those of Nb₂O₅, SrTa₂O₆, LaLuO₃ and a bismuth borate.", "electronic_dielectric_constant": 3.29, "static_dielectric_constant": 12.3, "mean_born_charges_e": {"Al": 2.8, "O": -2.07, "Y": 3.62}}, "run_times": ["r²SCAN+rVV10 relaxation, perturbation theory with a field and Allen–Feldman sums in our DFT code (100 atoms): 401 s on 16 vCPUs (AMD EPYC)."]}